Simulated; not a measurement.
{"material": "amorphous Zn₆₂In₃₈ oxide", "family": "amorphous oxide semiconductors", "design": {"base": "In", "second": "Zn", "second_percent": 62, "third": null, "third_percent": 0, "fourth": null, "fourth_percent": 0}, "nominal_atomic_percent": {"In": 17.35, "O": 54.34, "Zn": 28.31}, "method": "One cell of this glass, which learned potentials quenched from the melt and DFT then relaxed. One cell's values scatter about the glass's. Springs kept the hot anions from pairing. So fast a quench leaves more disorder than a real glass has, and the composition may really crystallise or unmix. VASP then calculated the cells in r²SCAN+rVV10 at one k-point, without spin. A cell counts as relaxed if no force is over 0.15 eV/Å. A learned potential proposes how the ions follow a strain or a field, and directions in which it slides are pinned. That can leave one cell's modulus a fifth too high. The moduli are Voigt's averages, an upper bound. Neighbours are counted within 1.32 times the cation's usual distance to its three nearest anions, and their means are over the cations. The mean bond length averages each kind of bond's median. The formation energy is from the elements' crystals and molecules, whose runs had their own cutoff and k-meshes, with no correction. The electrons' responses are plain r²SCAN's. ε∞ is from our DFT code, by perturbation theory on a 3×3×3 mesh, with the cells as VASP had relaxed them. The ions' part of κ is VASP's, with Born charges from a finite field at one k-point. The spectrum is VASP's, of independent electrons on a 3×3×3 mesh, with the empty bands raised by HSE06's shift. Tauc's line is fitted where α is 30,000 to 200,000 per cm, and no gap is given where it ends well below the cells' lowest transitions. The index is at 633 nm, from our DFT code's ε∞, with that spectrum's dispersion.", "check_against_measurements": {"summary": "Against measurements on dense films and bulk glasses of oxides and oxynitrides, this method's mean error, and its root-mean-square error in a change, were: density 1% low and 5% (45 cases); Young's modulus 18% low and 21% (29 cases); index 1% high and 3% (34 cases); dielectric constant κ 3% low and 37% (76 cases); Tauc gap 13% low and 23% (31 cases, and 1 with no value). Over amorphous materials of all sorts, they were 1% high and 2% for 50 bond lengths, and 1% high and 13% for 53 coordination numbers. No formation energy or thermal conductivity was compared. Those cases had ε∞ from VASP's finite field at one k-point, so the index and κ with our DFT code's ε∞ haven't been compared with measurements.", "properties": {"density": {"bar": "met", "least_change_taken_as_resolved": "12%"}, "Young's modulus": {"bar": "missed, with an error in a change of 21% (23% among films), against a bar of 11% and 64% for predicting no change", "least_change_taken_as_resolved": "26%"}, "refractive index": {"bar": "missed, with an error in a change of 4.1% among films, against a bar of 3.5% and 19% for predicting no change", "least_change_taken_as_resolved": "7%"}, "dielectric constant κ": {"bar": "missed, with an error in a change of 37% (45% among films), against a bar of 15% and 90% for predicting no change", "least_change_taken_as_resolved": "57%"}, "mean bond length": {"bar": "missed, with an error in a change of 2.7% among films, against a bar of 2% and 22% for predicting no change", "least_change_taken_as_resolved": "4%"}, "mean coordination number": {"bar": "missed, with an error in a change of 13% (15% among films), against a bar of 10% and 69% for predicting no change", "least_change_taken_as_resolved": "17%"}}}, "atoms_in_the_cell": {"In": 18, "O": 56, "Zn": 29}, "density_g_per_cm3": 6.151, "youngs_modulus_gpa": 105.439, "mean_coordination": 4.638, "mean_bond_length_angstrom": 2.064, "formation_energy_ev_per_atom": -1.63, "static_dielectric_constant": 12.656, "refractive_index": 2.213, "bulk_modulus_gpa": 115.486, "shear_modulus_gpa": 39.114, "electronic_dielectric_constant": 4.5, "hse06_gap_between_levels_at_gamma_ev": 2.198, "failures": [], "structure_from_the_learned_potential": {"cubic_cell_side_angstrom": 10.979, "positions_angstrom": {"In": [[5.631, 3.827, 10.699], [1.775, 10.513, 3.418], [6.442, 7.895, 6.534], [4.573, 2.745, 5.804], [10.338, 3.564, 9.543], [3.795, 5.277, 7.665], [2.988, 5.181, 4.485], [4.802, 9.416, 8.837], [10.832, 5.346, 3.44], [7.766, 0.819, 8.28], [9.633, 8.802, 8.515], [5.279, 9.456, 3.287], [8.553, 10.064, 3.322], [1.734, 8.029, 9.164], [8.492, 4.515, 1.154], [9.926, 2.223, 3.529], [7.499, 9.308, 0.376], [4.231, 0.783, 1.106]], "O": [[6.131, 2.995, 4.362], [0.779, 1.342, 2.923], [0.263, 7.827, 7.592], [3.16, 9.023, 10.33], [9.477, 6.361, 2.185], [1.564, 1.312, 8.661], [10.255, 1.743, 10.756], [6.445, 9.896, 7.541], [8.163, 4.556, 6.141], [4.051, 7.853, 2.282], [2.91, 9.361, 7.742], [9.621, 10.781, 7.823], [10.668, 6.508, 5.264], [8.349, 1.183, 2.666], [7.316, 6.838, 4.893], [6.656, 5.096, 9.267], [6.819, 5.629, 1.644], [1.074, 9.094, 2.155], [4.148, 3.368, 9.177], [4.91, 8.803, 5.316], [5.415, 4.581, 6.587], [5.948, 8.283, 10.328], [4.044, 0.846, 6.538], [6.708, 10.685, 4.459], [7.464, 2.953, 0.289], [4.273, 5.617, 0.089], [1.222, 3.769, 10.727], [0.048, 3.654, 4.716], [4.605, 2.793, 1.194], [4.897, 5.306, 3.659], [6.315, 2.024, 7.403], [2.269, 1.125, 0.414], [9.018, 1.712, 5.383], [1.791, 5.836, 2.925], [2.222, 6.003, 8.789], [8.851, 2.693, 8.271], [9.251, 10.045, 1.336], [4.934, 7.27, 7.915], [4.399, 0.349, 9.738], [3.288, 3.101, 4.029], [7.788, 0.045, 10.164], [5.616, 10.247, 1.254], [1.166, 7.03, 0.164], [9.462, 5.264, 10.373], [1.799, 9.435, 5.205], [7.19, 8.642, 2.516], [8.268, 7.373, 7.602], [1.011, 1.172, 5.915], [2.609, 6.426, 6.086], [10.196, 3.678, 2.055], [0.388, 9.724, 9.834], [8.93, 7.933, 10.309], [2.811, 3.729, 6.54], [3.749, 10.974, 3.075], [0.11, 4.156, 7.615], [9.913, 9.745, 4.824]], "Zn": [[0.174, 8.374, 5.454], [8.919, 6.314, 6.016], [7.088, 3.875, 7.675], [2.378, 10.814, 9.893], [10.211, 0.276, 5.985], [4.926, 3.424, 2.906], [7.682, 6.848, 2.94], [8.446, 1.251, 0.601], [10.255, 6.83, 0.41], [7.287, 1.541, 4.381], [10.959, 9.582, 0.725], [5.496, 10.674, 5.989], [2.079, 7.488, 1.933], [2.272, 5.405, 10.702], [1.6, 2.397, 4.469], [0.715, 2.263, 1.079], [6.502, 4.966, 4.963], [4.95, 6.139, 1.907], [3.187, 8.27, 6.054], [2.561, 2.576, 9.984], [10.771, 0.597, 9.28], [8.157, 6.322, 9.324], [4.494, 8.703, 0.642], [2.279, 10.888, 6.695], [5.384, 6.551, 9.713], [4.691, 1.63, 8.39], [9.639, 3.338, 6.425], [0.835, 5.913, 7.04], [1.378, 2.678, 7.239]]}}, "structure_relaxed_by_dft": {"cubic_cell_side_angstrom": 10.947, "positions_angstrom": {"In": [[5.612, 3.822, 10.659], [1.771, 10.488, 3.428], [6.43, 7.879, 6.521], [4.569, 2.74, 5.778], [10.302, 3.547, 9.517], [3.787, 5.267, 7.644], [2.969, 5.161, 4.483], [4.791, 9.389, 8.819], [10.802, 5.327, 3.424], [7.738, 0.803, 8.221], [9.598, 8.785, 8.497], [5.271, 9.427, 3.29], [8.524, 10.038, 3.309], [1.726, 7.999, 9.147], [8.465, 4.496, 1.138], [9.881, 2.212, 3.516], [7.486, 9.282, 0.375], [4.219, 0.772, 1.106]], "O": [[6.115, 3.001, 4.333], [0.756, 1.327, 2.914], [0.253, 7.796, 7.578], [3.156, 8.985, 10.316], [9.445, 6.333, 2.181], [1.571, 1.3, 8.623], [10.222, 1.736, 10.718], [6.438, 9.88, 7.527], [8.149, 4.537, 6.097], [4.043, 7.841, 2.302], [2.897, 9.34, 7.739], [9.597, 10.748, 7.781], [10.656, 6.473, 5.244], [8.298, 1.186, 2.65], [7.301, 6.833, 4.881], [6.626, 5.087, 9.231], [6.791, 5.593, 1.642], [1.073, 9.073, 2.165], [4.13, 3.369, 9.134], [4.899, 8.776, 5.311], [5.401, 4.581, 6.563], [5.942, 8.261, 10.302], [4.008, 0.854, 6.52], [6.693, 10.637, 4.459], [7.439, 2.944, 0.254], [4.251, 5.597, 0.096], [1.214, 3.744, 10.698], [0.045, 3.638, 4.704], [4.591, 2.78, 1.17], [4.874, 5.303, 3.663], [6.286, 2.017, 7.352], [2.262, 1.108, 0.421], [8.98, 1.69, 5.366], [1.79, 5.808, 2.91], [2.224, 5.984, 8.773], [8.815, 2.679, 8.243], [9.233, 10.031, 1.336], [4.913, 7.26, 7.892], [4.396, 0.351, 9.723], [3.286, 3.084, 4.002], [7.783, 0.028, 10.108], [5.621, 10.231, 1.256], [1.164, 7.013, 0.167], [9.44, 5.249, 10.333], [1.791, 9.416, 5.21], [7.166, 8.611, 2.504], [8.247, 7.357, 7.576], [0.997, 1.173, 5.887], [2.597, 6.415, 6.074], [10.16, 3.664, 2.048], [0.396, 9.698, 9.795], [8.901, 7.913, 10.287], [2.8, 3.733, 6.5], [3.745, 10.942, 3.079], [0.109, 4.141, 7.603], [9.875, 9.681, 4.805]], "Zn": [[0.188, 8.334, 5.448], [8.906, 6.297, 5.997], [7.076, 3.867, 7.643], [2.363, 10.768, 9.869], [10.185, 0.255, 5.946], [4.906, 3.43, 2.875], [7.666, 6.827, 2.936], [8.415, 1.242, 0.591], [10.225, 6.815, 0.409], [7.246, 1.533, 4.38], [10.944, 9.58, 0.726], [5.461, 10.651, 5.981], [2.08, 7.47, 1.93], [2.259, 5.378, 10.683], [1.602, 2.392, 4.443], [0.714, 2.243, 1.081], [6.482, 4.968, 4.938], [4.93, 6.127, 1.909], [3.179, 8.251, 6.051], [2.563, 2.556, 9.962], [10.734, 0.6, 9.236], [8.13, 6.308, 9.294], [4.492, 8.678, 0.656], [2.25, 10.866, 6.707], [5.354, 6.541, 9.692], [4.671, 1.622, 8.362], [9.619, 3.315, 6.402], [0.828, 5.891, 7.024], [1.376, 2.673, 7.206]]}}, "run_times": ["melt and quench on the learned potential PET-MAD-S 1.6, 6 runs (96 to 103 atoms): 2,367 to 6,053 s each on 16 vCPUs (AMD EPYC, Intel Xeon).", "r²SCAN response to a field in our DFT code, 4 runs (103 atoms): 31 to 37 s each on one H100."]}